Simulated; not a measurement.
{"material": "amorphous Zn₇₈In₁₄Sn₈ oxide", "nominal_atomic_percent": {"In": 6.51, "O": 53.49, "Sn": 3.72, "Zn": 36.28}, "how_its_cells_were_made": "The learned potential PET-MAD-S 1.6 cooled 6 melts of about 100 atoms (starting temperature 2400 to 2600 K) at 52 to 170 K/ps, with its pressure corrected to DFT's, to 45% of their starting temperature, and then to 300 K in a few ps. VASP, in r²SCAN+rVV10 without spin, then relaxed each glass's atoms and volume at 0 K. Springs kept the hot anions from pairing. So fast a quench leaves more disorder than a real glass has, and the composition may really crystallise or unmix.", "cell": "Number 1 of 6. One cell's values scatter about the glass's.", "atoms_in_the_cell": {"In": 6, "O": 53, "Sn": 4, "Zn": 36}, "structure": {"method": "A learned potential's quench, last relaxed in r²SCAN+rVV10 by our DFT code.", "cubic_cell_side_angstrom": 10.778, "positions_angstrom": {"In": [[7.79, 10.35, 2.21], [1.32, 6.29, 5.48], [9.07, 6.44, 6.82], [8.67, 5.94, 3.68], [0.8, 9.43, 6.95], [0.76, 7.03, 9.6]], "O": [[10.05, 2.62, 4.45], [5.35, 0.66, 7.92], [0.19, 4.9, 10.33], [8.9, 4.35, 7.4], [4.6, 3.64, 4.44], [7.48, 1.75, 6.09], [9.73, 10.52, 1.22], [1.85, 8.31, 5.53], [5.11, 5.12, 10.3], [7.24, 9.7, 6.26], [3.0, 5.68, 6.55], [9.88, 5.07, 2.23], [4.41, 8.56, 7.19], [9.31, 10.26, 3.84], [2.15, 2.41, 4.17], [9.63, 8.18, 9.89], [10.19, 5.53, 5.21], [5.81, 2.36, 9.97], [3.13, 4.39, 1.41], [2.36, 0.31, 7.13], [0.41, 0.74, 9.75], [5.86, 4.37, 7.49], [0.82, 3.31, 7.46], [1.58, 8.86, 8.79], [2.89, 3.03, 9.79], [7.67, 4.2, 4.58], [0.22, 6.23, 7.72], [6.81, 0.22, 0.45], [10.49, 7.73, 3.03], [7.23, 7.1, 7.86], [7.91, 7.22, 5.1], [7.88, 5.78, 10.52], [6.61, 6.01, 2.75], [8.85, 2.69, 0.25], [8.34, 10.57, 8.8], [4.01, 1.48, 1.68], [1.73, 10.01, 1.35], [2.68, 6.03, 9.2], [7.64, 8.27, 1.94], [1.59, 5.25, 3.62], [1.28, 10.7, 3.82], [5.52, 9.87, 2.57], [5.07, 7.82, 4.62], [0.89, 2.48, 1.68], [10.49, 0.5, 6.66], [6.0, 3.55, 1.64], [4.43, 7.44, 1.39], [7.08, 1.4, 2.99], [3.76, 9.91, 10.23], [1.7, 7.13, 0.73], [9.69, 8.54, 6.8], [4.4, 0.34, 4.98], [3.6, 2.95, 7.0]], "Sn": [[3.02, 1.6, 5.72], [0.15, 9.58, 2.61], [5.78, 7.87, 2.78], [4.41, 3.19, 0.37]], "Zn": [[3.0, 8.61, 1.03], [6.02, 0.38, 6.12], [6.67, 0.6, 9.35], [1.87, 10.34, 10.14], [8.58, 0.44, 6.97], [10.27, 3.71, 6.02], [2.18, 1.15, 2.46], [3.47, 6.06, 0.25], [10.34, 1.6, 0.61], [8.71, 8.99, 5.12], [0.28, 3.68, 3.16], [5.18, 0.99, 3.26], [8.42, 7.5, 0.4], [8.23, 8.72, 8.24], [3.36, 7.16, 7.85], [1.54, 3.72, 0.29], [4.48, 4.58, 6.09], [7.33, 3.67, 6.49], [5.06, 2.63, 8.23], [0.83, 1.49, 8.03], [8.14, 2.3, 4.26], [3.96, 10.11, 8.29], [10.41, 4.44, 8.58], [4.92, 10.64, 0.78], [3.67, 8.93, 5.33], [0.75, 6.32, 2.19], [2.49, 4.29, 8.18], [9.79, 10.12, 10.03], [9.23, 4.53, 0.46], [10.67, 0.85, 4.74], [6.23, 7.93, 6.26], [7.18, 2.17, 0.92], [6.5, 5.58, 8.93], [3.09, 4.07, 3.36], [6.4, 5.37, 0.93], [6.09, 4.21, 3.48]]}}, "density": {"method": "The volume that VASP's r²SCAN+rVV10 gave after the learned potential's quench.", "known_error": "It was 4% from the measured density (root mean square) in 45 oxide glasses and dense films.", "g_per_cm3": 5.79}, "thermal_conductivity": {"method": "Calculated by the harmonic theory of Allen and Feldman, in r²SCAN+rVV10 without spin, by our plane-wave PAW DFT code. That relaxed the cell's atoms again at its volume, to 0.003 eV/Å, and found its force constants by perturbation theory, at 500 eV and Γ. They were interpolated to 4×4×4 wavevectors, with the long-ranged forces of the Born charges. A mode's diffusivity sums its couplings to the others by the heat flux, and we gave that sum's delta function a Gaussian's standard deviation of 0.94 meV, which is four spacings of the lower half of the modes. The modes have Bose–Einstein statistics, and the structure is frozen at every temperature. Anharmonicity, the long free paths of sound waves, any electrons' heat and a film's interfaces are left out.", "known_error": "It usually reads low, and it failed its check on films. For about 55 bulk oxide glasses at room temperature, it gave a median 0.8 of the measured value, and 0.65 to 1.1 for eight in ten. About a quarter of those were measured as diffusivities, which we multiplied by our own heat capacities. For 19 oxide and nitride films the median was 0.8 too, but that range was 0.5 to 1.6, and it predicted the changes between one laboratory's films no better than assuming none. In–Zn and In–Ga–Zn oxides read 0.45 to 0.75, and no oxide of Hf or Zr could be checked. Other temperatures are nearly unchecked, and the cold values can be much lower still, as Si₃N₄'s was at 100 K.", "at_300_k_w_per_m_k": 0.75, "along_x_y_and_z_at_300_k_w_per_m_k": [0.76, 0.742, 0.746], "by_temperature_w_per_m_k": {"100 K": 0.451, "150 K": 0.573, "200 K": 0.655, "250 K": 0.711, "300 K": 0.75, "400 K": 0.795, "500 K": 0.82, "600 K": 0.834}}, "dielectric_response": {"method": "Perturbation theory in r²SCAN+rVV10 by our DFT code, on a shifted 2×2×2 mesh, with the ions' part from the harmonic modes at Γ. One soft mode can dominate that part in a cell.", "known_error": "These weren't themselves checked against measurements. In 356 oxide cells both constants were a median 2% above those of a method in VASP, whose static constant erred by about 25% against measured oxides. That one was 1.6 to 1.8 times too high for five of nine films with much La or Zr, and only 0.4 to 0.6 of the four highest measured constants, those of Nb₂O₅, SrTa₂O₆, LaLuO₃ and a bismuth borate.", "electronic_dielectric_constant": 4.31, "static_dielectric_constant": 13.9, "mean_born_charges_e": {"In": 3.17, "O": -2.06, "Sn": 3.75, "Zn": 2.09}}, "notes_on_the_results": {"remarks": ["2 of the 6 melts showed Bragg peaks at first, and ended amorphous only when cooled again, faster."]}, "run_times": ["r²SCAN+rVV10 relaxation, perturbation theory with a field and Allen–Feldman sums in our DFT code (99 atoms): 686 s on 16 vCPUs (AMD EPYC)."]}